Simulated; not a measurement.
{"subject": "A step of wet etching: the Si–N bond of Si(NH₂)₃–NH₂, attacked in water by OH⁻, with 2 further water molecules", "context": "The cluster is a free molecule that stands for one site of silicon nitride, with no lattice to hold it. The etchant is met in TMAH, KOH and ammonia baths. Clusters and etchants are crossed systematically, so this needn't be a workable etch, and one step's rate isn't a film's etch rate.", "cluster_smiles": "N[Si:1](N)(N)[NH2:2]", "etchant_smiles": "[OH-:3]", "numbered_atoms": "1 is the centre, 2 leaves it, and 3 or an atom like it attacks. Protons on N, O, S and halogens are free to move, so the names are of the starting forms.", "total_charge": -1, "method": {"search": "A learned potential (OrbMol-v2), with a correction for the solvent that we fitted to DFT, searched at random for the complexes, intermediates and saddles, with protons passing directly or by way of the other molecules. It kept only paths on which the named etchant breaks the named bond, though a water may bind the centre too, and which leave the cluster's other bonds whole. So an attack by another of the molecules, on another bond or on a capping group may be faster. Most of that search ran on a quicker network that we taught to copy the potential, which then refined the lowest. All structures are closed shells, so no path by way of radicals, or of the solid's own electrons and holes, was searched.", "structures_and_vibrations": "B3LYP-D4 in PySCF, in a C-PCM continuum of water with SMD's radii (but at least 2 Å for metals), then converged the lowest candidates, followed each saddle downhill to both its ends by relaxations in short steps, and gave the vibrations, by differences of its forces. Its basis is def2-SVP on H to F, and def2-TZVP on heavier atoms without the main groups' f functions, with diffuse functions on N, chalcogens and halogens. Every structure, vibration and energy here is from DFT or beyond. ", "energies": "Final energies are single points by PySCF, in the def2-TZVPD basis with density fitting, in SMD's continuum of water at 25 °C, with SMD18's radii for Br and I and at least 2 Å for each metal. Elements past Kr have def2's scalar-relativistic core potentials, and there is no other relativity, no spin–orbit coupling and no counterpoise correction. The second continuum is C-PCM, with 1.2 times the van der Waals radii (1.32 Å for H, and at least 2.4 Å for metals) and no surface tensions. The values in a vacuum are on the same structures. There most ions with two or more negative charges don't bind their last electrons, which only the basis holds in. CCSD(T) is a composite estimate of its basis limit in a vacuum, with ωB97M-V's solvation energy added: Hartree–Fock in quadruple zeta, MP2's correlation extrapolated from triple and quadruple zeta (both by PySCF), and Psi4's DLPNO-CCSD(T) less its local MP2 in triple zeta, with its normal cut-offs, but for a tight one on pairs and looser ones on triples. The bases are jun-cc-pV(n+d)Z for H, B to F and Al to Cl, cc-pwCVnZ for the d block, and aug-cc-pwCVnZ less its highest diffuse shell for the heavier p block, with core potentials from Cu on. The d block's outer cores and the heavier p block's d shells are correlated, and other cores are frozen. On 14 small reactions of ours, the local approximation was 0.014 eV (0.6% of their mean size) from canonical CCSD(T) on average, and at most 0.04 eV (3%), and bound every complex a little too weakly.", "charges_and_bond_orders": "Charges, Wiberg's bond orders (both in intrinsic atomic orbitals) and frontier levels are ωB97M-V's in SMD. Atoms are numbered by their lines in that point's own structure, and angles are in degrees.", "free_energies": "A free energy adds to each method's energy the zero-point and thermal terms of a rigid rotor and harmonic oscillator, with Grimme's free-rotor entropy for soft modes, at 1 mol/L. Each state is the lowest arrangement that was found for it, with no symmetry number or entropy of conformers, so values are for one bond. Changes of conformer and of hydrogen bonds, the moves of protons away from an intermediate's centre or within the reactants' and products' complexes, and a metal's uptake of water are all taken to be fast.", "barriers_and_rates": "The barrier is the largest rise in free energy along the path, from the separate reactants, their complex, or any intermediate that is reached before that rise's top. B3LYP-D4, with estimated thermal terms, judges which minima off the path are so reached. But where such a minimum seemed deep enough to raise the barrier, and its way in lay within about 30 kJ/mol of that top, ωB97M-V at 25 °C settles it for all methods. Every method's barrier is along the path that is lowest by ωB97M-V, which needn't be its own lowest. Rates are Eyring's, with no tunnelling or recrossing. The continuum is that of pure water at 25 °C at every temperature, which is a rough stand-in for a hot or concentrated bath, and its own entropy is counted in the energy. Bringing molecules together costs a gas's entropy here, so a barrier from the separate reactants probably grows too fast with temperature, by roughly 15 kJ/mol in 100 K, and these rates give no reliable activation energy."}, "known_errors": "These calculations missed their check against measurements, in every method. On 31 measured rates of molecules in water, ωB97M-V's barriers are 13 kJ/mol (17%) off on average, which is over a hundredfold in rate. It orders 49 of 53 clearly different pairs of molecules' rates rightly, but its differences are about as far off as the measured ones are large. Against 19 etch rates of Si, Ge and their compounds, each taken as one site's barrier, it's 27 kJ/mol (30%) off, and orders only 16 of 21 clear pairs rightly, so it doesn't predict selectivities. Its 22 activation energies are 30 kJ/mol (51%) too low on average. No molecule tested an oxidation, fluoride's attack on Si, or any bond of Si or Ge but Si–O, and nothing tested HfO₂, ZrO₂, a low-k film or any III–V compound but AlN. For Si–N bonds, ωB97M-V's barriers are 38 kJ/mol (40%) too low on average against six etch rates of silicon nitride, and they wrongly make it faster than silica in dilute HF. Water's own path also runs in such a bath, so a barrier above water's doesn't mean that this etchant slows the step. In our own tests, three new searches in place of the one, with an earlier and less thorough way of following them up, moved 102 barriers by 4 kJ/mol (6%) on average, 13 of them by over 10, and by at most 26. Converging and vibrating the structures again in a triple-zeta basis on every atom moved 21 smaller cases' barriers by 1.2 kJ/mol (1.4%) on average, and by at most 4. The forces leave out the grid's response. Adding it, on a finer grid, moved 34 structures' free energies by 0.3 kJ/mol on average (0.4% of a typical barrier), and by at most 3.", "separate_reactants": {"about": "The zero of every level is the cluster alone at 1 mol/L, and the etchant together with its waters at 1 mol/L, each in the continuum.", "cluster": {"centre": "Si2", "centre's_charge": 1.73, "centre's_neighbours": [{"atoms": "Si2–N5", "group": "NH₂, which leaves", "length_ang": 1.724, "bond_order": 0.8, "charge": -1.06, "hydrogen_bonds_accepted": 0}, {"atoms": "Si2–N1", "group": "NH₂", "length_ang": 1.724, "bond_order": 0.8, "charge": -1.06, "hydrogen_bonds_accepted": 0, "angle_from_the_leaving_atom": 103}, {"atoms": "Si2–N3", "group": "NH₂", "length_ang": 1.724, "bond_order": 0.8, "charge": -1.06, "hydrogen_bonds_accepted": 0, "angle_from_the_leaving_atom": 103}, {"atoms": "Si2–N4", "group": "NH₂", "length_ang": 1.724, "bond_order": 0.8, "charge": -1.06, "hydrogen_bonds_accepted": 0, "angle_from_the_leaving_atom": 123}], "highest_filled_eV": -9.204, "lowest_empty_eV": 0.841}, "etchant_with_its_waters": {"molecules": "OH⁻ + 2 H₂O", "highest_filled_eV": -9.597}}, "mechanism": "associative: the centre takes a new group, and the bond breaks afterwards", "lowest_path_found": [{"point": "the reactants' complex", "molecules": "SiH₈N₄ + OH⁻ + 2 H₂O", "free_energy_at_25_C_kJ_per_mol": {"ωB97M-V": 26.6, "PBE0-D3(BJ)": 22.8, "r²SCAN-D4": 21.7, "LC-ωPBE-D3(BJ)": 27.8, "CCSD(T)": 27.8, "ωB97M-V in C-PCM": 35.5}, "energy_without_thermal_terms_by_ωB97M-V_kJ_per_mol": -33.0, "centre": "Si2", "centre's_charge": 1.74, "centre's_neighbours": [{"atoms": "Si2–N5", "group": "NH₂, which leaves", "length_ang": 1.736, "bond_order": 0.76, "charge": -1.03, "hydrogen_bonds_accepted": 1}, {"atoms": "Si2–N1", "group": "NH₂", "length_ang": 1.717, "bond_order": 0.81, "charge": -1.05, "hydrogen_bonds_accepted": 0, "angle_from_the_leaving_atom": 103}, {"atoms": "Si2–N3", "group": "NH₂", "length_ang": 1.717, "bond_order": 0.82, "charge": -1.05, "hydrogen_bonds_accepted": 0, "angle_from_the_leaving_atom": 123}, {"atoms": "Si2–N4", "group": "NH₂", "length_ang": 1.733, "bond_order": 0.76, "charge": -1.04, "hydrogen_bonds_accepted": 1, "angle_from_the_leaving_atom": 103}]}, {"point": "saddle 1", "what": "Between the two ends of its descents, Si2–O6 forms and H19 moves from O6 to O8.", "unstable_mode_per_cm": "153i", "that_mode_mostly_changes": ["Si2–O6"], "free_energy_at_25_C_kJ_per_mol": {"ωB97M-V": 71.3, "PBE0-D3(BJ)": 74.8, "r²SCAN-D4": 68.4, "LC-ωPBE-D3(BJ)": 79.0, "CCSD(T)": 73.7, "ωB97M-V in C-PCM": 68.8}, "energy_without_thermal_terms_by_ωB97M-V_kJ_per_mol": 8.7, "centre": "Si2", "centre's_charge": 1.71, "centre's_neighbours": [{"atoms": "Si2–N5", "group": "NH₂, which leaves", "length_ang": 1.766, "bond_order": 0.74, "charge": -1.07, "hydrogen_bonds_accepted": 0}, {"atoms": "Si2–N1", "group": "NH₂", "length_ang": 1.736, "bond_order": 0.78, "charge": -1.05, "hydrogen_bonds_accepted": 0, "angle_from_the_leaving_atom": 98}, {"atoms": "Si2–N3", "group": "NH₂", "length_ang": 1.741, "bond_order": 0.78, "charge": -1.06, "hydrogen_bonds_accepted": 0, "angle_from_the_leaving_atom": 104}, {"atoms": "Si2–N4", "group": "NH₂", "length_ang": 1.76, "bond_order": 0.71, "charge": -1.01, "hydrogen_bonds_accepted": 1, "angle_from_the_leaving_atom": 99}, {"atoms": "Si2–O6", "group": "OH", "length_ang": 2.477, "bond_order": 0.18, "charge": -1.0, "hydrogen_bonds_accepted": 1, "angle_from_the_leaving_atom": 176}], "other_changing_bonds": [{"atoms": "O6–H19", "length_ang": 1.447, "bond_order": 0.27}, {"atoms": "O8–H19", "length_ang": 1.066, "bond_order": 0.6}]}, {"point": "intermediate 1", "what": "an adduct", "molecules": "SiH₉N₄O⁻ + 2 H₂O", "free_energy_at_25_C_kJ_per_mol": {"ωB97M-V": 41.2, "PBE0-D3(BJ)": 42.5, "r²SCAN-D4": 36.8, "LC-ωPBE-D3(BJ)": 46.2, "CCSD(T)": 38.8, "ωB97M-V in C-PCM": 39.4}, "energy_without_thermal_terms_by_ωB97M-V_kJ_per_mol": -31.7, "centre": "Si2", "centre's_charge": 1.69, "centre's_neighbours": [{"atoms": "Si2–N5", "group": "NH₂, which leaves", "length_ang": 1.8, "bond_order": 0.65, "charge": -1.0, "hydrogen_bonds_accepted": 1}, {"atoms": "Si2–N1", "group": "NH₂", "length_ang": 1.763, "bond_order": 0.74, "charge": -1.05, "hydrogen_bonds_accepted": 0, "angle_from_the_leaving_atom": 118}, {"atoms": "Si2–N3", "group": "NH₂", "length_ang": 1.761, "bond_order": 0.75, "charge": -1.05, "hydrogen_bonds_accepted": 0, "angle_from_the_leaving_atom": 119}, {"atoms": "Si2–N4", "group": "NH₂", "length_ang": 1.883, "bond_order": 0.56, "charge": -1.0, "hydrogen_bonds_accepted": 1, "angle_from_the_leaving_atom": 89}, {"atoms": "Si2–O6", "group": "OH", "length_ang": 1.825, "bond_order": 0.51, "charge": -0.99, "hydrogen_bonds_accepted": 0, "angle_from_the_leaving_atom": 90}]}, {"point": "saddle 2", "what": "Between the two ends of its descents, H16 moves from O7 to N5.", "unstable_mode_per_cm": "891i", "that_mode_mostly_changes": ["N5–H16", "O7–H16"], "free_energy_at_25_C_kJ_per_mol": {"ωB97M-V": 40.6, "PBE0-D3(BJ)": 37.9, "r²SCAN-D4": 30.2, "LC-ωPBE-D3(BJ)": 42.7, "CCSD(T)": 39.3, "ωB97M-V in C-PCM": 40.8}, "energy_without_thermal_terms_by_ωB97M-V_kJ_per_mol": -24.7, "note": "By ωB97M-V, with the thermal terms, it lies under a neighbouring minimum, and so is no barrier from that side.", "centre": "Si2", "centre's_charge": 1.7, "centre's_neighbours": [{"atoms": "Si2–N5", "group": "NH₂, which leaves", "length_ang": 1.928, "bond_order": 0.51, "charge": -0.91, "hydrogen_bonds_accepted": 1}, {"atoms": "Si2–N1", "group": "NH₂", "length_ang": 1.758, "bond_order": 0.76, "charge": -1.05, "hydrogen_bonds_accepted": 0, "angle_from_the_leaving_atom": 91}, {"atoms": "Si2–N3", "group": "NH₂", "length_ang": 1.788, "bond_order": 0.68, "charge": -1.01, "hydrogen_bonds_accepted": 1, "angle_from_the_leaving_atom": 89}, {"atoms": "Si2–N4", "group": "NH₂", "length_ang": 1.761, "bond_order": 0.74, "charge": -1.05, "hydrogen_bonds_accepted": 0, "angle_from_the_leaving_atom": 88}, {"atoms": "Si2–O8", "group": "OH", "length_ang": 1.805, "bond_order": 0.53, "charge": -0.99, "hydrogen_bonds_accepted": 0, "angle_from_the_leaving_atom": 180}], "other_changing_bonds": [{"atoms": "N5–H16", "length_ang": 1.36, "bond_order": 0.4}, {"atoms": "O7–H16", "length_ang": 1.173, "bond_order": 0.48}]}, {"point": "intermediate 2", "what": "an adduct", "molecules": "SiH₁₀N₄O + OH⁻ + H₂O", "free_energy_at_25_C_kJ_per_mol": {"ωB97M-V": 26.4, "PBE0-D3(BJ)": 28.5, "r²SCAN-D4": 22.8, "LC-ωPBE-D3(BJ)": 29.5, "CCSD(T)": 25.8, "ωB97M-V in C-PCM": 35.3}, "energy_without_thermal_terms_by_ωB97M-V_kJ_per_mol": -47.0, "centre": "Si2", "centre's_charge": 1.72, "centre's_neighbours": [{"atoms": "Si2–N5", "group": "NH₃, which leaves", "length_ang": 2.052, "bond_order": 0.39, "charge": -0.79, "hydrogen_bonds_accepted": 0}, {"atoms": "Si2–N1", "group": "NH₂", "length_ang": 1.748, "bond_order": 0.77, "charge": -1.05, "hydrogen_bonds_accepted": 0, "angle_from_the_leaving_atom": 87}, {"atoms": "Si2–N3", "group": "NH₂", "length_ang": 1.768, "bond_order": 0.7, "charge": -1.02, "hydrogen_bonds_accepted": 1, "angle_from_the_leaving_atom": 87}, {"atoms": "Si2–N4", "group": "NH₂", "length_ang": 1.749, "bond_order": 0.76, "charge": -1.06, "hydrogen_bonds_accepted": 0, "angle_from_the_leaving_atom": 86}, {"atoms": "Si2–O6", "group": "OH", "length_ang": 1.76, "bond_order": 0.57, "charge": -0.97, "hydrogen_bonds_accepted": 0, "angle_from_the_leaving_atom": 178}]}, {"point": "saddle 3", "what": "Between the two ends of its descents, Si2–N5 breaks.", "unstable_mode_per_cm": "104i", "that_mode_mostly_changes": ["Si2–N5"], "free_energy_at_25_C_kJ_per_mol": {"ωB97M-V": 30.8, "PBE0-D3(BJ)": 36.6, "r²SCAN-D4": 30.8, "LC-ωPBE-D3(BJ)": 38.6, "CCSD(T)": 34.5, "ωB97M-V in C-PCM": 39.6}, "energy_without_thermal_terms_by_ωB97M-V_kJ_per_mol": -29.1, "centre": "Si2", "centre's_charge": 1.78, "centre's_neighbours": [{"atoms": "Si2–N5", "group": "NH₃, which leaves", "length_ang": 2.725, "bond_order": 0.13, "charge": -0.86, "hydrogen_bonds_accepted": 0}, {"atoms": "Si2–N1", "group": "NH₂", "length_ang": 1.73, "bond_order": 0.78, "charge": -1.06, "hydrogen_bonds_accepted": 0, "angle_from_the_leaving_atom": 80}, {"atoms": "Si2–N3", "group": "NH₂", "length_ang": 1.727, "bond_order": 0.79, "charge": -1.06, "hydrogen_bonds_accepted": 0, "angle_from_the_leaving_atom": 79}, {"atoms": "Si2–N4", "group": "NH₂", "length_ang": 1.742, "bond_order": 0.74, "charge": -1.02, "hydrogen_bonds_accepted": 1, "angle_from_the_leaving_atom": 78}, {"atoms": "Si2–O8", "group": "OH", "length_ang": 1.689, "bond_order": 0.68, "charge": -0.94, "hydrogen_bonds_accepted": 0, "angle_from_the_leaving_atom": 176}]}, {"point": "the products' complex", "molecules": "SiH₆N₃O⁻ + NH₃ + 2 H₂O", "free_energy_at_25_C_kJ_per_mol": {"ωB97M-V": -30.4, "PBE0-D3(BJ)": -30.5, "r²SCAN-D4": -36.6, "LC-ωPBE-D3(BJ)": -24.5, "CCSD(T)": -32.5, "ωB97M-V in C-PCM": -28.9}, "energy_without_thermal_terms_by_ωB97M-V_kJ_per_mol": -92.3, "centre": "Si2", "centre's_charge": 1.74, "centre's_neighbours": [{"atoms": "Si2–N5", "group": "NH₃, which leaves", "length_ang": 3.721, "bond_order": 0, "charge": -0.86, "hydrogen_bonds_accepted": 1}, {"atoms": "Si2–N1", "group": "NH₂", "length_ang": 1.742, "bond_order": 0.76, "charge": -1.07, "hydrogen_bonds_accepted": 0}, {"atoms": "Si2–N3", "group": "NH₂", "length_ang": 1.738, "bond_order": 0.76, "charge": -1.07, "hydrogen_bonds_accepted": 0}, {"atoms": "Si2–N4", "group": "NH₂", "length_ang": 1.765, "bond_order": 0.68, "charge": -1.03, "hydrogen_bonds_accepted": 1}, {"atoms": "Si2–O6", "group": "O", "length_ang": 1.598, "bond_order": 0.96, "charge": -1.14, "hydrogen_bonds_accepted": 2}], "imaginary_modes_counted_as_real_per_cm": ["53i"]}], "barrier": {"at_25_C_kJ_per_mol": {"ωB97M-V": 71.3, "PBE0-D3(BJ)": 74.8, "r²SCAN-D4": 68.4, "LC-ωPBE-D3(BJ)": 79.0, "CCSD(T)": 73.7, "ωB97M-V in C-PCM": 68.8}, "range_over_the_methods_kJ_per_mol": 10.6, "that_range_as_percent_of_ωB97M-V's_barrier": 15, "by_ωB97M-V_it_runs": "from the separate reactants to saddle 1", "its_parts_by_ωB97M-V_kJ_per_mol": {"energy_in_a_vacuum": -39.6, "the_continuum": 48.3, "zero_point_energy": 11.0, "thermal_enthalpy": -3.1, "minus_T_times_entropy": 54.7}, "the_same_rise_by_the_structures'_B3LYP-D4_kJ_per_mol": 82.2}, "rates": [{"celsius": 25, "barrier_by_ωB97M-V_kJ_per_mol": 71.3, "log10_of_the_rate_per_second_with_1_mol_per_L_of_etchant": {"ωB97M-V": 0.3, "PBE0-D3(BJ)": -0.3, "r²SCAN-D4": 0.8, "LC-ωPBE-D3(BJ)": -1.1, "CCSD(T)": -0.1, "ωB97M-V in C-PCM": 0.7}, "log10_of_the_dilute_rate_constant_from_the_separate_reactants_by_ωB97M-V_L_per_mol_s": 0.3}, {"celsius": 80, "barrier_by_ωB97M-V_kJ_per_mol": 81.4, "log10_of_the_rate_per_second_with_1_mol_per_L_of_etchant": {"ωB97M-V": 0.8, "PBE0-D3(BJ)": 0.3, "r²SCAN-D4": 1.3, "LC-ωPBE-D3(BJ)": -0.3, "CCSD(T)": 0.5, "ωB97M-V in C-PCM": 1.2}}], "net_reaction": {"about": "That bond's reaction with the neutral reagent, between separate molecules in the continuum with no explicit water, each at 1 mol/L but for water, which is pure. Against eight measured equilibria, ωB97M-V's net reactions are 28 kJ/mol (109%) too favourable for the four in which HF replaces a borate's OH, and 6 (47%) off on average for the rest.", "smiles": "N[Si](N)(N)N + O >> N + N[Si](N)(N)O", "free_energy_at_25_C_kJ_per_mol": {"ωB97M-V": -51.2, "PBE0-D3(BJ)": -48.8, "r²SCAN-D4": -53.6, "LC-ωPBE-D3(BJ)": -48.7, "CCSD(T)": -50.5, "ωB97M-V in C-PCM": -54.9}, "energy_without_thermal_terms_by_ωB97M-V_kJ_per_mol": -41.9}, "other_saddles_or_held_points": {"about": "These are the structures' own B3LYP-D4 energies, with no thermal terms, above the reactants' complex. None is on the paths above.", "list": [{"between": ["intermediate 1", "an adduct"], "is_a_saddle": true, "energy_kJ_per_mol": 26.1, "changing_bonds_ang": ["N–H 1.36", "O–H 1.17"]}]}, "starts_in_the_search": 8549, "series": ["Si–NH₂, with NH₂ or OH on the centre, in which what changes is the number of OH groups on the centre", "Si–NH₂, with NH₂ or F on the centre, in which what changes is the number of F groups on the centre", "Si–NH₂, with NH₂ or NHSiH₃ on the centre, in which what changes is the number of NHSiH₃ groups on the centre", "Si(NH₂)₃ bound to N, in which what changes is the group that leaves", "Si(NH₂)₃–NH₂ with each etchant"], "structures_ang": {"the separate cluster": ["N -1.198 -1.166 0.421", "Si 0.000 -0.001 -0.001", "N 0.064 1.573 0.702", "N -0.334 0.322 -1.661", "N 1.466 -0.730 0.536", "H -1.166 -1.616 1.333", "H -2.162 -1.032 0.125", "H -0.646 2.262 0.464", "H 0.356 1.682 1.670", "H -0.529 -0.448 -2.296", "H 0.169 1.063 -2.143", "H 2.333 -0.197 0.517", "H 1.647 -1.711 0.332"], "the reactants' complex": ["N 0.152 -1.284 -1.022", "Si -1.069 -0.630 -0.006", "N -2.523 -1.314 -0.613", "N -1.328 1.083 0.008", "N -0.471 -0.958 1.590", "O 0.913 2.244 -1.503", "O 2.990 0.993 -0.507", "O 2.040 0.517 1.893", "H 1.125 -1.053 -0.828", "H -0.005 -1.310 -2.027", "H -2.565 -2.303 -0.849", "H -3.425 -0.985 -0.275", "H -2.142 1.466 -0.471", "H -1.153 1.602 0.867", "H -1.016 -0.611 2.379", "H -0.174 -1.914 1.787", "H 0.147 1.853 -1.025", "H 1.719 1.739 -1.141", "H 3.188 0.176 -0.987", "H 2.400 0.664 0.954", "H 1.196 0.025 1.775"], "saddle 1": ["N -1.432 0.572 -0.489", "Si -0.203 -0.618 -0.787", "N -0.692 -2.261 -0.482", "N 1.466 -0.193 -0.430", "N -0.152 -0.502 -2.549", "O -0.184 -0.640 1.690", "O 1.541 2.441 0.537", "O -0.116 1.679 2.651", "H -1.535 0.908 0.463", "H -1.446 1.357 -1.138", "H -0.479 -2.678 0.420", "H -0.519 -2.927 -1.233", "H 2.114 -0.334 -1.207", "H 1.850 -0.636 0.402", "H -1.045 -0.588 -3.032", "H 0.520 -1.102 -3.027", "H -1.004 -1.067 1.974", "H 1.544 1.536 0.115", "H -0.183 0.692 2.256", "H 0.956 2.301 1.318", "H -1.001 2.057 2.548"], "intermediate 1": ["N 0.736 0.665 -1.398", "Si 0.850 -0.368 0.026", "N 1.958 -1.734 0.123", "N -0.560 -1.416 -0.649", "N -0.158 0.036 1.461", "O 2.200 0.664 0.694", "O -2.794 0.103 -0.855", "O -1.657 2.216 0.818", "H -0.124 0.697 -1.938", "H 1.222 1.556 -1.436", "H 2.957 -1.574 0.233", "H 1.783 -2.567 -0.430", "H -0.757 -2.228 -0.059", "H -0.342 -1.803 -1.570", "H 0.366 0.222 2.315", "H -0.902 -0.625 1.684", "H 1.912 1.575 0.837", "H -2.546 0.895 -0.339", "H -1.962 -0.492 -0.787", "H -1.130 2.741 0.198", "H -1.052 1.438 1.072"], "saddle 2": ["N 0.413 -0.873 2.389", "Si 0.038 -0.716 0.678", "N -1.597 -0.182 0.193", "N 1.240 -1.027 -0.570", "N 0.600 1.128 0.673", "O -1.388 0.559 -2.507", "O 0.520 2.296 -1.574", "O -0.482 -2.445 0.684", "H 0.498 -1.799 2.799", "H 1.046 -0.219 2.840", "H -1.879 0.757 0.475", "H -2.352 -0.824 0.430", "H 1.557 -0.271 -1.171", "H 1.222 -1.904 -1.082", "H 0.058 1.692 1.334", "H 0.562 1.753 -0.534", "H -1.537 0.180 -1.595", "H 1.402 2.190 -1.958", "H -0.674 1.220 -2.318", "H -0.814 -2.726 -0.179", "H 1.568 1.209 0.993"], "intermediate 2": ["N -0.930 -2.050 1.150", "Si -0.824 -0.661 0.095", "N 0.082 -0.729 -1.422", "N -1.373 0.886 0.700", "N 0.958 -0.233 1.017", "O -2.332 -1.011 -0.742", "O 1.984 2.305 0.313", "O 0.841 1.959 -2.026", "H -0.143 -2.400 1.688", "H -1.555 -2.809 0.893", "H 1.034 -1.090 -1.388", "H -0.406 -1.188 -2.190", "H 0.507 1.035 -1.901", "H -2.165 1.323 0.237", "H 1.666 -0.954 0.850", "H 0.838 -0.188 2.032", "H -3.107 -0.953 -0.168", "H 2.950 2.335 0.267", "H 1.380 0.688 0.726", "H 1.319 2.137 -1.148", "H -0.721 1.598 1.017"], "saddle 3": ["N -0.624 -0.484 1.484", "Si 0.964 -0.402 0.802", "N 1.643 -1.909 0.303", "N 1.335 0.978 -0.195", "N -0.494 -0.912 -1.442", "O -2.671 1.218 -1.450", "O -0.948 2.742 -0.222", "O 1.896 0.023 2.145", "H -0.865 0.268 2.131", "H -1.411 -0.652 0.865", "H 2.073 -2.476 1.033", "H 1.131 -2.500 -0.346", "H 1.345 0.825 -1.201", "H 2.194 1.463 0.069", "H -0.958 -1.824 -1.429", "H 0.038 -0.879 -2.315", "H -3.341 0.885 -0.835", "H -1.640 2.146 -0.679", "H -0.145 2.171 -0.157", "H 1.718 -0.482 2.951", "H -1.241 -0.200 -1.511"], "the products' complex": ["N -2.830 0.852 0.331", "Si -1.145 0.513 0.047", "N -0.450 2.102 -0.050", "N -0.745 -0.133 -1.545", "N 2.383 -0.045 1.089", "O -0.619 -0.520 1.148", "O 2.094 0.027 -1.697", "O 0.246 -2.846 0.411", "H -3.422 0.075 0.620", "H -3.334 1.429 -0.341", "H 0.524 2.184 -0.334", "H -0.639 2.754 0.709", "H -1.136 0.374 -2.340", "H -0.952 -1.124 -1.675", "H 2.888 -0.819 1.525", "H 2.659 0.805 1.584", "H 1.376 -0.193 1.261", "H 2.306 0.012 -0.723", "H 1.101 -0.033 -1.708", "H -0.109 -1.933 0.701", "H -0.197 -3.482 0.990"]}, "run_times": ["search by a learned potential (OrbMol-v2) plus a model of solvation, 4 runs (8 to 21 atoms): 99 to 1,235 s each on 16 vCPUs (AMD EPYC).", "convergence of saddles, with the descents to their ends, by B3LYP-D4 in C-PCM water, in PySCF, 4 runs (21 atoms): 283 to 346 s each on 8 vCPUs (AMD EPYC).", "relaxation of the lowest candidates by B3LYP-D4 in C-PCM water, in PySCF, 5 runs (21 atoms): 36 to 272 s each on 8 vCPUs (AMD EPYC, Intel Xeon).", "vibrations by B3LYP-D4 in C-PCM water, in PySCF, 7 runs (21 atoms): 297 to 658 s each on 16 vCPUs (AMD EPYC, Intel Xeon).", "relaxation of the lowest candidates by B3LYP-D4 in C-PCM water, in PySCF, 5 runs (3 to 13 atoms): 17 to 146 s each on 4 vCPUs (AMD EPYC, Intel Xeon).", "vibrations by B3LYP-D4 in C-PCM water, in PySCF, 5 runs (3 to 13 atoms): 7 to 191 s each on 4 vCPUs (AMD EPYC).", "search by a learned potential (OrbMol-v2) plus a model of solvation, 2 runs (3 to 4 atoms): 10 to 14 s each on 4 vCPUs (AMD EPYC).", "def2-TZVPD single points in PySCF, in four functionals in SMD water, and in ωB97M-V also in C-PCM and a vacuum, 12 runs (3 to 21 atoms): 14 to 598 s each on 4 vCPUs (AMD EPYC, Intel Xeon)."]}